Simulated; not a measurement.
{"material": "amorphous Zn₀.₇Ti₀.₃O₁.₁₁N₀.₁₂ on monolayer MoTe₂", "family": "amorphous insulators on monolayer channels", "design": {"channel": "MoTe2", "host": "Zn", "guest": "Ti", "share": 0.3, "nitrogen": 0.1}, "what": "band alignment of amorphous Zn₀.₇Ti₀.₃O₁.₁₁N₀.₁₂ and monolayer MoTe₂, as the mean of 16 stacks", "method": "A stack is periodic, with one perfect trigonal prismatic sheet of 12 formula units between the two faces of a film of the insulator. The film was melted and quenched alone by the learned potential PET-MAD, with every mass set to 25 u, and four hydrogens on each face, which extra anions balance (two H₂O in an oxide). Restraints kept it within 21 Å, the anions apart, and each hydrogen on an anion near its face. That potential, with D3's dispersion, laid the sheet on the film and set the stack's height. Then r²SCAN+rVV10 relaxed its atoms for up to about eight steps at Γ, and r²SCAN at one other k-point lined up the sheet and the film's middle by the potentials at their atoms. The insulator's edges are medians over 6 cells of the glass alone, which PET-MAD quenched and r²SCAN relaxed. They are from PBE0 with 1/ε∞ of exact exchange, in one snapshot of PET-MAD's zero-point and 300 K vibrations. The sheet is cut from the 2H crystal, as r²SCAN+rVV10 relaxes that. Its edges are the free sheet's in HSE06, each moved as spin–orbit coupling moves r²SCAN's. The code is our DFT code, but for the crystal, the spin–orbit shifts and the glass's ε∞, which are VASP's. The optical permittivity is from r²SCAN in VASP.", "check_against_measurements": {"summary": "This method failed its check, against 20 barriers for holes by photoemission on MoS₂ and WS₂ of one or more layers. A change of insulator was 1.31 eV off (root mean square), where 0.5 was allowed and predicting no change gives 1.28. The values were 1.0 eV off, and the worst, one each of TiO₂ and ZnO, 2.5 eV. Three changes of channel on silica were 0.95 eV off, against 0.57. Six conduction edges by internal photoemission were from 0.4 eV too low to 1.4 eV too high. These figures are from before hydrogen was tethered to the anions in the melt. The channel's gap, which the barrier for electrons subtracts, is unchecked, as are the density, the permittivity and the bonds.", "properties": {}}, "caveats": ["The barriers rest on the dipoles of the film's faces, which the potential and the assumed amount of hydrogen set, and the standard errors leave that out. The potential feels no long-range field, and nothing keeps a film unpolarised. So a stack's barriers are for the film's middle, between faces whose own can differ by 2 eV. An insulator that is grown on a sheet may meet it quite differently, and its screening of the sheet's gap isn't included.", "A stack has a gap if r²SCAN gives it over 0.3 eV at its one k-point. The others are averaged in, and the mean is unsound if they are the majority.", "By our own rule, a cell is partly crystallised if its cations' strongest Bragg peak is over half a perfect crystal's. Glassy ones have 0.15 to 0.4 of it, and some lie between.", "The hybrid's gaps of these glasses can miss those of real films by about 2 eV either way. Silica's is 9.9 eV against a measured 8.9 (Afanas'ev and Stesmans, 2000).", "The quick quench leaves defects in some films, such as molecules of water, or silicon with under four anions."], "percent_of_stacks_with_a_gap": 100.0, "channel_gap_ev": 1.373, "values": {"electron_barrier_ev": 0.998, "hole_barrier_ev": 1.577, "insulator_gap_ev": 3.948, "density_g_cm3": 4.634, "optical_permittivity": 4.419}, "standard_errors_of_sampling": {"electron_barrier_ev": 0.063, "hole_barrier_ev": 0.09, "insulator_gap_ev": 0.074, "density_g_cm3": 0.025, "optical_permittivity": 0.018}, "standard_deviation_between_stacks_ev": 0.229, "with_the_glass_edges_from": {"r2scan": {"electron_barrier_ev": 0.431, "hole_barrier_ev": 0.696}, "hse06": {"electron_barrier_ev": 0.828, "hole_barrier_ev": 1.403}, "dielectric_dependent_pbe0_at_rest": {"electron_barrier_ev": 1.084, "hole_barrier_ev": 1.674}}, "partly_crystallised_but_counted_with_the_rest": {"stacks": "0 of 16", "cells_of_the_glass": "0 of 6"}, "estimate_for_four_sheets": {"how": "No such stack was calculated. Four free sheets' edges are placed by the potentials at their outermost sheet's atoms, in the monolayer's line-up. They are from a 6×6 k-mesh, which can widen the gap by about 0.1 eV.", "electron_barrier_ev": 1.018, "hole_barrier_ev": 1.57, "channel_gap_ev": 1.36}, "definitions": "The barrier for holes is the channel's valence edge less the insulator's, and that for electrons is the insulator's conduction edge less the channel's. By our own rule, the glass's valence edge passes over one filled level for every 20 anions, which in oxides usually puts it 0.2 to 0.7 eV under the highest, and with nitrogen can put it further. Its conduction edge passes over up to as many empty levels that are spread over fewer than ten atoms.", "run_times": ["r²SCAN and HSE06 on the channel in our DFT code, 2 runs (3 to 12 atoms): 17 to 235 s each on 16 vCPUs (AMD EPYC, Intel Xeon).", "melt, quench and vibrations of the glass with PET-MAD, 6 runs (127 atoms): 1,674 to 3,552 s each on 4 vCPUs (AMD EPYC, Intel Xeon).", "r²SCAN relaxation of the glass in our DFT code, 6 runs (127 atoms): 300 to 844 s each on 16 vCPUs (AMD EPYC, Intel Xeon).", "levels of the glass in our DFT code, once with HSE06 and twice with dielectric-dependent PBE0, 6 runs (127 atoms): 489 to 1,199 s each on 16 vCPUs (AMD EPYC, Intel Xeon).", "melt and quench of the film with PET-MAD, 16 runs (184 atoms): 2,825 to 3,711 s each on 4 vCPUs (AMD EPYC).", "relaxation of the sheet on the film with PET-MAD and D3, 16 runs (220 atoms): 609 to 1,200 s each on 4 vCPUs (AMD EPYC).", "r²SCAN+rVV10 relaxation of the stack in our DFT code, 16 runs (220 atoms): 137 to 630 s each on 16 vCPUs (AMD EPYC, Intel Xeon)."]}